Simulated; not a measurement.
{"formula": "ZnSc2O4", "space_group": "Fd-3m", "property": "dielectric response", "method": {"name": "r²SCAN perturbation theory, at 0 K", "program": "dft", "known_error": "In our tests against measurements, in r²SCAN, electronic permittivities under 5, in transition metals' compounds, were typically 10% off (4 crystals), and static ones under 20 were 4% off (85, mostly measured at room temperature)."}, "notes": ["The indices and the reflectance, at normal incidence, hold well below the gap and above the vibrations, and the polarisability is by Clausius and Mossotti's relation.", "Tensors have x along a and y in the plane of a and b, and a Born tensor is that of the atom at its site's listed position, with a row for each direction of the field.", "The listed frequencies are harmonic, at Γ and transverse, with each degenerate set given once. Stability away from Γ wasn't calculated.", "The remaining notes are on the crystal's structure and ground state.", "The gap in r²SCAN is typically 20 to 30% too narrow, by our tests."], "values": {"static_permittivity": 15.5, "electronic_permittivity": 4.15, "ionic_permittivity": 11.3, "refractive_index": 2.04, "principal_refractive_indices": [2.037, 2.037, 2.037], "birefringence": 0.0, "reflectance_below_the_gap": 0.117, "electronic_polarisability_Å3_per_formula_unit": 10.2, "static_permittivity_tensor": [[15.5, 0, 0], [0, 15.5, 0], [0, 0, 15.5]], "electronic_permittivity_tensor": [[4.15, 0, 0], [0, 4.15, 0], [0, 0, 4.15]], "born_charges_e": [{"site": "Zn", "mean": 2.39}, {"site": "Sc", "mean": 3.66, "tensor": [[3.66, 0.45, 0.45], [0.45, 3.66, 0.45], [0.45, 0.45, 3.66]]}, {"site": "O", "mean": -2.43, "tensor": [[-2.43, -0.08, -0.08], [-0.08, -2.43, -0.08], [-0.08, -0.08, -2.43]]}], "infrared_active_frequencies_cm-1": [179, 333, 372, 495], "permittivity_that_each_adds": [1.18, 9.06, 0.23, 0.87], "other_optical_frequencies_cm-1": [117, 169, 271, 364, 373, 387, 429, 456, 518, 566, 588, 633], "highest_polar_longitudinal_frequency_cm-1": 674}, "structure": {"origin_choice": 2, "cell": {"a": 8.727}, "sites": [["Zn", "8a", 0.125, 0.125, 0.125], ["Sc", "16d", 0.5, 0.5, 0.5], ["O", "32e", 0.2587, 0.2587, 0.2587]], "relaxed_in": "r²SCAN", "starting_structure": "a calculated one from the Open Quantum Materials Database"}, "ground_state": {"method": "r²SCAN", "program": "dft", "energy_above_hull_meV_per_atom": 41, "magnetic_order": "none"}, "notes_on_the_results": {"notes": ["Of the 11.3 that the ions add to the mean permittivity, 9.06 comes from the vibration at 333 cm⁻¹ (kinetic energy 50% Sc and 48% O) and 1.18 from that at 179 cm⁻¹ (63% Zn, 24% Sc and 13% O). The polar vibrations' mean frequency, weighted by what each adds and taken over inverse squares, is 303 cm⁻¹.", "The lowest optical vibration's kinetic energy is 88% Sc and 12% O, and the highest one's 100% O.", "The structure's symmetry forbids piezoelectricity."]}, "run_times": {"this_property": ["r²SCAN DFPT Γ-point phonons, permittivity and Born charges with their ground state (14 atoms, 4×4×4 k-mesh, further k-points of its own for the field's response): 87 s on 4 vCPUs (Intel Xeon Platinum 8375C)."]}}